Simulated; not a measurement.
{"formula": "BaAl2O4", "space_group": "P6_322", "property": "band gap under pressure", "method": {"name": "r²SCAN, from cells of slightly less and more volume with the shape and atoms relaxed, at 0 K", "program": "dft", "known_error": "In our tests of r²SCAN on nine mostly stiff crystals without moments, the gap's dE/d ln V was on average 1.0 eV from the measured one and its dE/dP 7 meV per GPa, though a soft crystal's error per GPa can be many times that."}, "notes": ["The remaining notes are on the crystal's structure and ground state.", "The gap in r²SCAN is typically 20 to 30% too narrow, by our tests."], "structure": {"cell": {"a": 5.203, "c": 8.894}, "sites": [["Ba", "2b", 0, 0, 0.25], ["Al", "4f", "1/3", "2/3", 0.0541], ["O", "2c", "1/3", "2/3", 0.25], ["O", "6g", 0.6463, 0, 0]], "relaxed_in": "r²SCAN", "starting_structure": "a calculated one from the Materials Project"}, "values": {"gap_slope_with_pressure_meV_per_GPa": 31.2, "gap_slope_with_log_volume_eV": -2.93, "least_direct_gap_slope_with_log_volume_eV": -3.7, "hydrostatic_bulk_modulus_GPa": 93.7}, "ground_state": {"method": "r²SCAN", "program": "dft", "energy_above_hull_meV_per_atom": 0, "band_gap_eV": 4.54, "magnetic_order": "none"}, "notes_on_the_results": {"notes": ["With 2% less and more volume (steps of 0.02 in ln V), and the shape and atoms relaxed, the pressure changes by +1.95 and −1.79 GPa, which is a bulk modulus of 93.7 GPa. Each 1% of volume changes a by 0.38% and c by 0.25%.", "The r²SCAN gap changes by +58 meV when squeezed and by −60 meV when stretched, so dE/d ln V is −2.93 eV and dE/dP is 31.2 meV per GPa.", "The least direct gap changes by +73 meV when squeezed and by −75 meV when stretched, so its dE/d ln V is −3.70 eV and its dE/dP is 39.5 meV per GPa."]}, "run_times": {"this_property": ["r²SCAN relaxation in a fixed cell, 5 runs (14 atoms, 245 k-points): from 5 s (1 step) to 16 s (4 steps) on 16 vCPUs, summing to 42 s.", "r²SCAN single point with band energies, 3 runs (14 atoms, 75 k-points, bands at 24 k-points): 7 to 16 s each on 4 vCPUs (AMD EPYC), summing to 39 s.", "Together these used 14 vCPU-minutes."]}}